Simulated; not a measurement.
{"formula": "BaTa6O16", "space_group": "Amm2", "property": "Seebeck coefficient against doping and temperature", "of": {"carriers": "holes"}, "method": {"name": "Boltzmann equation at a constant relaxation time, on r²SCAN's bands with spin–orbit coupling", "program": "The DFT code and BoltzTraP2 26.3.1", "known_error": "In our only tests with gaps over 1 eV in r²SCAN, on three oxides and TiCoSb, whose gaps reach 2.2 eV, it fell short of all 14 measured coefficients, typically by a third. Our checks add no k-points between the lines that a note describes, so a value can occasionally be off by several times what they show, above all where many bands cross near an edge, as in a supercell."}, "notes": ["Each mass is that of one parabolic band with as many holes and the same conductivity or Seebeck coefficient.", "The values without an axis are for grains of all orientations side by side.", "While one sign of carrier conducts, the coefficient depends on how the relaxation time changes with energy, and not on its length. The second set of values has scattering in proportion to the density of states, which in doped crystals missed measurements by more, nearly always falling short, and sometimes had the wrong sign.", "Doping only moves the Fermi level in the static crystal's bands, which is crude at 10²¹ per cm³. Phonon drag and polarons are left out, and whether the crystal can be so doped or so heated isn't calculated.", "The remaining notes are on the crystal's structure and ground state.", "The gap in r²SCAN is typically 20 to 30% too narrow, by our tests."], "caution": "Some of these results are doubtful; see the notes after them.", "structure": {"cell": {"a": 3.882, "b": 10.283, "c": 15.124}, "sites": [["Ba", "2a", 0, 0, -0.0001], ["Ta", "2b", 0.5, 0, 0.1943], ["Ta", "2b", 0.5, 0, 0.4074], ["Ta", "4e", 0.5, 0.1852, 0.5848], ["Ta", "4e", 0.5, 0.1858, 0.8334], ["O", "2a", 0, 0, 0.1856], ["O", "2a", 0, 0, 0.4032], ["O", "2b", 0.5, 0, 0.5427], ["O", "2b", 0.5, 0, 0.8777], ["O", "4d", 0, 0.1763, 0.8515], ["O", "4d", 0, 0.1908, 0.5812], ["O", "4e", 0.5, 0.1225, 0.2944], ["O", "4e", 0.5, 0.1269, 0.0951], ["O", "4e", 0.5, 0.1504, 0.7112], ["O", "4e", 0.5, 0.1983, 0.4473]], "relaxed_in": "r²SCAN", "starting_structure": "a calculated one from the Materials Project"}, "values": {"net_doping_per_cm3": [1e+18, 1e+19, 1e+20, 1e+21], "seebeck_coefficient_microvolt_per_K": {"300 K": [637, 438, 242, 64], "600 K": [705, 506, 309, 122], "900 K": [751, 553, 356, 168]}, "seebeck_coefficient_with_scattering_by_density_of_states_microvolt_per_K": {"300 K": [612, 414, 224, 73], "600 K": [691, 492, 296, 102], "900 K": [725, 526, 328, 131]}, "seebeck_coefficient_by_axis_microvolt_per_K": {"a": {"300 K": [650, 452, 256, 74], "600 K": [718, 520, 322, 131], "900 K": [763, 565, 367, 176]}, "b": {"300 K": [649, 451, 251, 30], "600 K": [683, 485, 285, 77], "900 K": [714, 515, 316, 121]}, "c": {"300 K": [598, 399, 201, 13], "600 K": [656, 458, 260, 85], "900 K": [702, 503, 306, 124]}}, "conductivity_over_relaxation_time_1e18_per_ohm_m_s": {"300 K": [0.011, 0.11, 1.0, 8.6], "600 K": [0.0093, 0.093, 0.92, 8.3], "900 K": [0.0086, 0.086, 0.85, 8.0]}, "conductivity_over_relaxation_time_by_axis_1e18_per_ohm_m_s": {"a": {"300 K": [0.021, 0.21, 2.1, 21], "600 K": [0.021, 0.21, 2.1, 21], "900 K": [0.021, 0.21, 2.0, 20]}, "b": {"300 K": [0.0023, 0.023, 0.23, 1.9], "600 K": [0.002, 0.019, 0.19, 1.5], "900 K": [0.0016, 0.016, 0.15, 1.2]}, "c": {"300 K": [0.0081, 0.08, 0.74, 3.1], "600 K": [0.0049, 0.049, 0.46, 2.9], "900 K": [0.0036, 0.036, 0.35, 2.6]}}, "fermi_level_below_the_valence_band_top_eV": {"300 K": [-0.13, -0.07, -0.01, 0.1], "600 K": [-0.31, -0.19, -0.07, 0.09], "900 K": [-0.51, -0.33, -0.15, 0.07]}, "conductivity_mass_in_electron_masses": {"300 K": [2.7, 2.7, 2.7, 3.3], "600 K": [3.0, 3.0, 3.1, 3.4], "900 K": [3.3, 3.3, 3.3, 3.5]}, "seebeck_mass_in_electron_masses": {"300 K": [3.0, 3.0, 3.0, 2.2], "600 K": [2.6, 2.6, 2.5, 2.3], "900 K": [2.5, 2.5, 2.4, 2.4]}, "highest_power_factor_over_relaxation_time_1e10_W_per_m_K2_s": {"300 K": 7.0, "600 K": 13, "900 K": 23}, "doping_at_that_power_factor_per_cm3": {"300 K": 2e+20, "600 K": 5e+20, "900 K": 1e+21}, "seebeck_coefficient_at_that_power_factor_microvolt_per_K": {"300 K": 170, "600 K": 168, "900 K": 168}, "gap_of_these_bands_eV": 2.73}, "ground_state": {"method": "r²SCAN", "program": "dft", "energy_above_hull_meV_per_atom": 7, "magnetic_order": "none"}, "notes_on_the_results": {"notes": ["The bands have a gap of 2.73 eV, against a gap of 2.75 eV without spin–orbit coupling.", "Within 0.3 eV of their top, the valence bands have maxima at the zone-boundary point k = (0.5, 0, 1) (one valley) and at a point near k = (0.5, 0, 0.29) (2 valleys, 0.17 eV lower). Here k is in the reciprocal axes of the conventional cell. Valleys with a barrier of under 15 meV between them count as one. Where two bands cross, the interpolation can make the crossing look like a valley.", "The sums count the calculated bands' states within 1.2 eV of the band edges, with BoltzTraP2's limit on the Fermi function's argument (fd._FD_XMAX) set to 60. For the second set, our script finds the mean squared velocity at each energy in bins of 0.005 meV, on up to eight randomly shifted k-meshes.", "BoltzTraP2 interpolated the bands from 923 k-points that symmetry leaves distinct, and misses further points near the edges by about 1 meV. The crystal's lattice planes lie up to 8.5 Å apart, so each k-point near a band edge was put on a line of 16 across the zone, at right angles to those planes. As a check, the sums were repeated with lines of half as many, with other random shifts. That changes the given tables of Seebeck coefficients and conductivities by 3% or less, with a coefficient's size taken as at least 86 μV/K and at most 500.", "The highest power factor is sought among the dopings of 10¹⁷ to 10²¹ per cm³ that give the coefficient the carriers' own sign, and leave the Fermi level within 0.5 eV of the gap. At 900 K it is still rising at one of those limits."]}, "run_times": {"this_property": ["r²SCAN+SOC single point with band energies, 7 runs (23 atoms, 40 k-points): from 49 s (bands at 33 k-points) to 6.6 min (bands at 161 k-points) on 16 vCPUs, summing to 25 min.", "BoltzTraP2, band interpolation and Boltzmann transport, 2 runs (23 atoms, 34 bands): 18 s (431 irreducible k-points) and 26 s (923 irreducible k-points) on 4 vCPUs (AMD EPYC).", "BoltzTraP2, band interpolation and search for valleys (23 atoms, 34 bands, 283 irreducible k-points): 3 s on 4 vCPUs (AMD EPYC).", "Together these used 6.8 vCPU-hours."]}}